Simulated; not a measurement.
{"formula": "GeSi3O8", "space_group": "P3_221", "property": "point defect", "of": {"defect": "Si on Ge's site"}, "method": {"name": "r²SCAN supercell at one k-point, searched from several starting structures in PBEsol, corrected for its size, and set against HSE06's band edges", "program": "VASP 6.6.1, with our DFT code for the band edges and the permittivity, and pydefect 0.10.1 for the correction", "known_error": "This sort of defect wasn't checked systematically, but donors' levels deeper than 0.1 eV were 0.4 eV from measured ones on average, and anion vacancies' 0.6 eV; formation energies were 0.5 eV off for Schottky and Frenkel pairs, nearly all in halides, and a like calculation of neutral oxygen vacancies was 0.8 eV off."}, "notes": ["Charges from +2 to −2 were calculated, in a supercell of 72 atoms whose images lie 9.9 Å apart. There, at one mean-value k-point, away from Γ, VASP relaxed twelve defect structures with PBEsol, and then, with r²SCAN, the best at each charge that the defect held. A relaxation stops, often at its first step in the second functional, once it is predicted to gain under 4 meV more in the first or 8 meV in the second, and that gain is counted. One that runs out of steps may have up to 50 meV left. The size correction (after Kumagai and Oba) uses a static permittivity of 4.7 to 5.0 by axis.", "O₂ is taken as no richer than at 1000 K and 1 bar, and all else is at 0 K.", "An electron that might trap itself beside it wasn't sought. Only the nearest neighbours are listed, so longer bonds may be left out. HSE06 often makes so wide a gap too narrow, by a few tenths of an eV or, in the widest, by over 2 eV, so levels may lie further from one edge or both than is given, and one just inside the true gap may be missed. The edges' error also passes into the formation energies of charged states, and of those with a shallow or localised carrier.", "The remaining notes are on the crystal's structure and ground state.", "The gap in r²SCAN is typically 20 to 30% too narrow, by our tests."], "caution": "Some of these results are doubtful; see the notes after them.", "structure": {"cell": {"a": 9.877, "c": 5.465}, "sites": [["Ge", "3a", 0.2359, 0, "2/3"], ["Si", "3a", 0.7296, 0, "2/3"], ["Si", "6c", 0.232, 0.5026, 0.6811], ["O", "6c", 0.0582, 0.8527, 0.5585], ["O", "6c", 0.0658, 0.3701, 0.5717], ["O", "6c", 0.1408, 0.7072, 0.2306], ["O", "6c", 0.2095, 0.6407, 0.7957]], "relaxed_in": "r²SCAN", "starting_structure": "an ordered model of a disordered alloy, made by putting other elements into a structure from the Materials Project or the Crystallography Open Database and relaxing it with the learned potential PET-OMat"}, "values": {"host_band_gap_eV": 6.97, "stable_charges": [0], "further_charges_may_be_stable": true, "transition_levels": [], "formation_energy_with_fermi_level_at_valence_band_top_eV": {"0": -0.42}, "formation_energy_with_fermi_level_in_mid_gap_eV": -0.42, "growth_for_these_energies": {"favours_the_defect": "most", "chemical_potentials_from_elements_at_0_K_eV": {"Si": -3.61, "Ge": 0.0}, "in_equilibrium_with": ["the phases into which the crystal would decompose, in its place", "solid SiO₂ from the Materials Project"]}}, "ground_state": {"method": "r²SCAN", "program": "our DFT code", "energy_above_hull_meV_per_atom": 22, "magnetic_order": "none"}, "notes_on_the_results": {"notes": ["Its formation energy is below zero at every Fermi level, so either the crystal takes up this defect in bulk, or a competing phase that would limit it isn't listed.", "Aligned by the mean electrostatic potential, HSE06's valence-band top lies 0.87 eV below r²SCAN's, and its conduction-band bottom 0.35 eV above r²SCAN's, whose gap is 5.75 eV with the supercell's settings. Unless it is said below, a deep level stays put while those edges move, so its depth changes by that edge's shift.", "At a charge of 0, it has 4 O at 1.62 Å, where Ge had 4 O at 1.73 Å. At a charge of −2, it has 4 O at 1.59 to 1.62 Å, where Ge had 4 O at 1.73 Å, and 2 O atoms have moved 0.7 to 0.8 Å off their sites. At a charge of +1 the defect has the localised hole. 72% of its orbital is on one O, with 16% in all on two more O nearby. The first O's 2 bonds to Si, of 1.62 Å, lengthen by 0.11 Å.", "These energies put the crystal 22 meV per atom above its competing phases of other formulas, which is within the functional's error, so it is taken as level with them, which narrows the chemical potentials' range or fixes them.", "The following capture's numbers are only for information, and aren't settled, since the energy of one of its two charges isn't. At a charge of −2 the defect can capture a hole from the valence-band top, which frees 6.05 eV. The atoms then move, by 3.4 amu^½ Å in mass-weighted distance, and give 1.40 eV to phonons, so the emission peaks at 4.65 eV. Of that relaxation, 0.09 eV is the correction for the cell's size, mostly for the ions' polarisation beyond it. The motion and its forces are only those within the cell. By the forces that set off that motion, the phonons' mean energy is 66 meV, and so the Huang–Rhys factor is 21. That makes the band 0.72 eV wide at half its height in the cold, and 0.78 eV at 300 K. The two states' parabolas cross 3.9 eV up, which is the classical barrier to capture without light. Any error in HSE06's gap passes into these energies. This capture is at the level (−1/−2), 6.05 eV above the valence-band top and 0.92 eV below the conduction-band bottom. That isn't among the levels above, since the state at a charge of −1 misses being stable by 0.28 eV where it comes nearest. In that state, with one unpaired electron and 85% of the atoms' spin on one Ge and two O, it has 4 O at 1.61 Å, where Ge had 4 O at 1.73 Å.", "At a charge of −2, but for the move of the conduction-band bottom to HSE06's, electrons are bound hardly more deeply than in the perfect crystal, if at all, and may lie on the host. So that charge isn't counted. A hole traps itself beside it by 0.76 eV, and in the perfect crystal by 0.75 eV, so the defect hardly binds it, and the energy and levels at a charge of +1 aren't counted. Whether a charge more negative than 0 is stable isn't known, since that turns on an energy that this method can't give.", "These numbers aren't settled, and are only for information. With the Fermi level at the valence-band top, the formation energy came out at −1.18 eV at a charge of +1, 6.18 eV at −1 and 12.23 eV at −2. A localised carrier's energy is from an orbital of the distorted cell without it, and moves with its band edge from r²SCAN to HSE06. Counted from the valence-band top, the runs put the level (+1/0) at 0.76 eV and the level (0/−2) at 6.33 eV."]}, "run_times": {"this_property": ["Our DFT code, r²SCAN single point (36 atoms, 36 k-points): 25 s on 4 vCPUs (AMD EPYC).", "Our DFT code, HSE06 single point with band energies (36 atoms, 16 k-points, bands at 1 k-point): 73 s on 16 vCPUs (AMD EPYC).", "Our DFT code, r²SCAN single point with band energies (36 atoms, 45 k-points, bands at 4 k-points): 38 s on 4 vCPUs (AMD EPYC).", "Our DFT code, r²SCAN DFPT Γ-point phonons, permittivity and Born charges with their ground state (36 atoms, 36 k-points, 36-point k-mesh for the density and further k-points of its own for the field's response): 1.9 min on 16 vCPUs (AMD EPYC).", "pydefect, finite-size charge corrections, 20 runs: 2 to 5 s each on 4 vCPUs (AMD EPYC), summing to 60 s.", "Its runs, timed or not, include those on the perfect crystal, and any on an element, but not those behind its hull of competing phases."]}}